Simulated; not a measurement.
{"material": "amorphous Si₈₄P₁₁B₅ oxide", "family": "silicate glasses and oxynitrides", "design": {"base": "Si", "second": "B", "second_percent": 5, "third": "P", "third_percent": 11, "fourth": null, "fourth_percent": 0, "nitrogen": 0}, "nominal_atomic_percent": {"B": 1.65, "O": 67.0, "P": 3.63, "Si": 27.72}, "method": "One cell of this glass, which learned potentials quenched from the melt and DFT then relaxed. One cell's values scatter about the glass's. Springs kept the hot anions from pairing. So fast a quench leaves more disorder than a real glass has, and the composition may really crystallise or unmix. VASP then calculated the cells in r²SCAN+rVV10 at one k-point, without spin. A cell counts as relaxed if no force is over 0.15 eV/Å. A learned potential proposes how the ions follow a strain or a field, and directions in which it slides are pinned. That can leave one cell's modulus a fifth too high. The moduli are Voigt's averages, an upper bound. Neighbours are counted within 1.32 times the cation's usual distance to its three nearest anions, and their means are over the cations. The mean bond length averages each kind of bond's median. The formation energy is from the elements' crystals and molecules, whose runs had their own cutoff and k-meshes, with no correction. The electrons' responses are plain r²SCAN's. The spectrum is of independent electrons on a finer mesh, with the empty bands raised by HSE06's shift. Tauc's line is fitted where α is 30,000 to 200,000 per cm, and no gap is given where it ends well below the cells' lowest transitions. The index is at 633 nm, from ε∞ in a finite field, with that spectrum's dispersion.", "check_against_measurements": {"summary": "Against measurements on dense films and bulk glasses of oxides and oxynitrides, this method's mean error, and its root-mean-square error in a change, were: density 1% low and 5% (45 cases); Young's modulus 18% low and 21% (29 cases); index 1% high and 3% (34 cases); dielectric constant κ 3% low and 37% (76 cases); Tauc gap 13% low and 23% (31 cases, and 1 with no value). Over amorphous materials of all sorts, they were 1% high and 2% for 50 bond lengths, and 1% high and 13% for 53 coordination numbers. No formation energy or thermal conductivity was compared.", "properties": {"density": {"bar": "met", "least_change_taken_as_resolved": "12%"}, "Young's modulus": {"bar": "missed, with an error in a change of 21% (23% among films), against a bar of 11% and 64% for predicting no change", "least_change_taken_as_resolved": "26%"}, "refractive index": {"bar": "missed, with an error in a change of 4.1% among films, against a bar of 3.5% and 19% for predicting no change", "least_change_taken_as_resolved": "7%"}, "dielectric constant κ": {"bar": "missed, with an error in a change of 37% (45% among films), against a bar of 15% and 90% for predicting no change", "least_change_taken_as_resolved": "57%"}, "Tauc gap": {"bar": "missed, with an error in a change of 23%, against a bar of 9% and 39% for predicting no change", "least_change_taken_as_resolved": "26%"}, "mean bond length": {"bar": "missed, with an error in a change of 2.7% among films, against a bar of 2% and 22% for predicting no change", "least_change_taken_as_resolved": "4%"}, "mean coordination number": {"bar": "missed, with an error in a change of 13% (15% among films), against a bar of 10% and 69% for predicting no change", "least_change_taken_as_resolved": "17%"}}}, "atoms_in_the_cell": {"B": 2, "O": 67, "P": 4, "Si": 27}, "density_g_per_cm3": 2.236, "youngs_modulus_gpa": 60.348, "mean_coordination": 3.97, "mean_bond_length_angstrom": 1.604, "formation_energy_ev_per_atom": -2.853, "bulk_modulus_gpa": 33.867, "shear_modulus_gpa": 25.082, "failures": [], "structure_from_the_learned_potential": {"cubic_cell_side_angstrom": 11.393, "positions_angstrom": {"B": [[8.608, 5.442, 8.467], [8.873, 2.775, 5.074]], "O": [[4.059, 10.526, 10.861], [3.96, 9.514, 5.296], [7.353, 9.402, 1.199], [6.021, 10.921, 5.594], [0.383, 7.049, 6.124], [8.425, 1.593, 10.181], [4.131, 0.885, 4.54], [5.617, 5.327, 10.658], [7.426, 11.329, 3.328], [6.021, 2.02, 3.011], [4.486, 7.274, 4.125], [4.869, 0.759, 9.108], [1.382, 7.388, 8.537], [9.04, 10.603, 10.81], [8.132, 1.68, 1.458], [8.944, 7.739, 2.4], [9.212, 4.381, 7.724], [11.373, 2.775, 8.16], [7.285, 9.027, 4.019], [5.359, 5.004, 6.815], [6.526, 10.101, 10.134], [0.115, 9.649, 8.982], [1.454, 9.317, 6.749], [5.985, 3.54, 8.96], [9.574, 6.329, 9.018], [8.509, 10.889, 5.717], [3.644, 2.968, 2.734], [8.117, 3.905, 5.156], [3.568, 3.83, 0.126], [1.492, 0.623, 3.123], [3.585, 8.615, 1.168], [7.996, 4.775, 9.763], [4.222, 6.145, 1.967], [2.075, 1.857, 0.954], [9.854, 5.892, 4.818], [3.196, 6.407, 11.072], [8.359, 5.273, 2.849], [10.824, 5.804, 2.126], [7.485, 6.103, 7.85], [2.205, 1.37, 8.861], [3.725, 4.807, 8.994], [6.811, 3.318, 11.33], [3.005, 7.272, 6.341], [6.308, 7.294, 2.406], [11.007, 7.67, 10.642], [6.096, 0.862, 0.007], [3.849, 0.517, 2.049], [0.102, 4.455, 6.291], [9.796, 2.472, 6.024], [5.719, 5.065, 3.605], [7.306, 6.31, 5.237], [9.105, 6.115, 0.326], [0.444, 0.306, 7.333], [4.067, 2.684, 7.468], [3.677, 0.127, 6.939], [1.046, 5.542, 4.109], [9.045, 11.348, 8.172], [1.589, 4.333, 1.796], [10.244, 9.652, 6.759], [10.976, 0.831, 9.774], [8.325, 8.165, 10.447], [1.962, 8.87, 10.604], [1.935, 10.759, 0.96], [1.737, 6.927, 1.906], [8.684, 1.996, 3.979], [5.55, 7.595, 6.54], [7.832, 9.193, 7.502]], "P": [[5.264, 6.356, 3.119], [8.812, 10.189, 7.1], [6.654, 4.282, 10.145], [2.252, 0.579, 1.885]], "Si": [[7.487, 8.434, 2.512], [4.752, 4.057, 7.955], [1.582, 7.705, 6.947], [8.355, 5.344, 4.487], [0.956, 5.637, 2.508], [11.37, 5.724, 5.321], [2.741, 3.292, 1.424], [6.477, 6.246, 6.635], [9.498, 7.048, 10.436], [7.411, 1.795, 0.033], [4.407, 11.055, 5.575], [7.795, 9.555, 11.013], [9.301, 6.218, 1.918], [0.583, 1.35, 8.568], [7.558, 1.488, 2.958], [0.741, 8.336, 9.701], [2.905, 9.706, 0.182], [9.416, 0.365, 9.737], [3.668, 1.234, 8.114], [4.465, 1.621, 3.143], [10.418, 3.555, 7.101], [0.251, 10.117, 7.433], [5.392, 11.242, 10.343], [4.28, 7.95, 5.608], [3.15, 7.067, 1.171], [3.956, 5.083, 10.571], [7.289, 10.504, 4.695]]}}, "structure_relaxed_by_dft": {"cubic_cell_side_angstrom": 11.364, "positions_angstrom": {"B": [[8.591, 5.433, 8.437], [8.858, 2.756, 5.078]], "O": [[4.026, 10.533, 10.835], [3.939, 9.494, 5.248], [7.314, 9.369, 1.197], [5.998, 10.892, 5.576], [0.373, 7.028, 6.122], [8.395, 1.598, 10.138], [4.123, 0.914, 4.544], [5.593, 5.331, 10.62], [7.422, 11.293, 3.315], [6.025, 2.015, 3.003], [4.479, 7.245, 4.101], [4.876, 0.774, 9.082], [1.393, 7.375, 8.524], [9.004, 10.58, 10.793], [8.133, 1.684, 1.446], [8.916, 7.704, 2.394], [9.183, 4.36, 7.71], [11.352, 2.776, 8.164], [7.25, 8.991, 4.009], [5.344, 5.005, 6.78], [6.493, 10.067, 10.106], [0.116, 9.628, 8.958], [1.457, 9.296, 6.724], [5.961, 3.544, 8.931], [9.566, 6.316, 8.982], [8.476, 10.855, 5.716], [3.649, 2.975, 2.711], [8.097, 3.889, 5.159], [3.555, 3.812, 0.097], [1.496, 0.632, 3.15], [3.606, 8.597, 1.171], [7.964, 4.782, 9.741], [4.21, 6.109, 1.957], [2.065, 1.841, 0.963], [9.829, 5.867, 4.795], [3.176, 6.399, 11.036], [8.336, 5.231, 2.833], [10.797, 5.78, 2.108], [7.47, 6.098, 7.819], [2.21, 1.359, 8.856], [3.702, 4.805, 8.948], [6.781, 3.321, 11.296], [2.998, 7.249, 6.314], [6.295, 7.241, 2.396], [10.98, 7.652, 10.627], [6.084, 0.861, 0.022], [3.843, 0.515, 2.061], [0.102, 4.433, 6.27], [9.77, 2.444, 6.036], [5.691, 5.025, 3.606], [7.286, 6.305, 5.205], [9.076, 6.083, 0.314], [0.445, 0.315, 7.314], [4.056, 2.673, 7.432], [3.661, 0.109, 6.931], [1.05, 5.536, 4.096], [9.019, 11.313, 8.154], [1.587, 4.329, 1.78], [10.215, 9.624, 6.742], [10.952, 0.821, 9.76], [8.298, 8.137, 10.414], [1.958, 8.854, 10.594], [1.928, 10.723, 1.001], [1.736, 6.928, 1.907], [8.679, 1.992, 3.97], [5.539, 7.6, 6.511], [7.818, 9.155, 7.499]], "P": [[5.248, 6.314, 3.108], [8.788, 10.154, 7.089], [6.628, 4.284, 10.115], [2.247, 0.579, 1.909]], "Si": [[7.457, 8.399, 2.504], [4.731, 4.052, 7.913], [1.581, 7.684, 6.932], [8.328, 5.32, 4.472], [0.957, 5.631, 2.496], [11.342, 5.708, 5.308], [2.735, 3.285, 1.406], [6.463, 6.249, 6.608], [9.476, 7.026, 10.405], [7.394, 1.803, 0.03], [4.383, 11.032, 5.556], [7.763, 9.523, 10.984], [9.273, 6.185, 1.905], [0.59, 1.347, 8.56], [7.56, 1.482, 2.945], [0.743, 8.319, 9.687], [2.899, 9.69, 0.2], [9.39, 0.365, 9.717], [3.664, 1.229, 8.094], [4.465, 1.634, 3.14], [10.397, 3.539, 7.097], [0.253, 10.097, 7.407], [5.374, 11.222, 10.321], [4.266, 7.934, 5.576], [3.15, 7.053, 1.167], [3.934, 5.079, 10.526], [7.266, 10.469, 4.683]]}}, "run_times": ["melt and quench on the learned potential PET-MAD-S 1.6 (with VASP's single points, to correct its pressure), 6 runs (97 to 103 atoms): 5,389 to 8,066 s each on 4 vCPUs (AMD EPYC).", "r²SCAN+rVV10 relaxation in VASP, 6 runs (97 to 103 atoms): 253 to 998 s each on 16 vCPUs (AMD EPYC, Intel Xeon).", "r²SCAN response to a field in VASP, 4 runs (97 to 103 atoms): 1,377 to 2,858 s each on 16 vCPUs (AMD EPYC).", "r²SCAN response to a field in VASP (again, by damped steps, as the Born charges had missed their sum rule), 3 runs (100 to 103 atoms): 1,896 to 2,550 s each on 16 vCPUs (AMD EPYC).", "r²SCAN+rVV10 force constants in VASP, 4 runs (97 to 103 atoms): 467 to 669 s each on 16 vCPUs (AMD EPYC).", "r²SCAN+rVV10 elastic constants in VASP, 6 runs (97 to 103 atoms): 688 to 1,251 s each on 16 vCPUs (AMD EPYC, Intel Xeon).", "HSE06 levels in VASP, 4 runs (97 to 103 atoms): 134 to 189 s each on 16 vCPUs (AMD EPYC).", "r²SCAN optical spectrum in VASP, 4 runs (97 to 103 atoms): 515 to 1,171 s each on 16 vCPUs (AMD EPYC)."]}